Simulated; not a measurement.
{"series": "A free film of a compound in the phase antipolar orthorhombic (Pbca) with (201) faces, 7 layers of cations thick, at its crystal's own lattice, bare", "what_changes": "the compound", "about": "These values are gathered from the members' own records, and the series may have further members that aren't given here. A pair of members is compared in the methods that have both. The methods disagree on it if two put it in opposite orders, each by more than any stated margin, and it's otherwise too close to tell if one is within that margin. Signs are counted likewise. A percentage is null where the mean size is within the margin. Agreement between methods doesn't show that they're right.", "quantities": [{"quantity": "the mean surface energy of its two faces, in J/m²", "methods_and_checks": ["Single points, in VASP unless another code is named, on r²SCAN+rVV10 structures that the learned potential PET-MAD searched, at 0 K with static nuclei. One-shot HSE06 is HSE06's energy and levels on r²SCAN+rVV10's orbitals, without self-consistency. r²SCAN+rVV10's bare surface energies, as means over Wulff shapes, against 17 measured on oxides, nearly all by calorimetry on powders: 28% off on average (our mark is 25%), and 7 are too large in size; the changes between them are 79% off (mark 50%), and 37 of 49 go the right way. This missed our marks. The measurements disagree too: monoclinic ZrO2 has 3.45 J/m² by its heat of solution (Radha et al., 2009), and 1.93 by that of adsorbing water (Drazin and Castro, 2015). r²SCAN+rVV10's shifts of the outer atoms, against 18 from diffraction on TiO2, Al2O3, MgO and ZnO: 64% off on average (our mark is 40%), and 12 are too large in size; 16 of 18 have the right sign. This missed our marks. A search with twice the effort, from another seed, found a lower form, by over 0.02 J/m², in 0 of 40 bare films that keep their phase. The largest gain was 0.00 J/m², or 0% of their mean surface energy. The records give the forms so found, but a film with no such start may have missed as much."], "members": [{"member": "HfO2", "r²SCAN+rVV10": 1.973, "r²SCAN": 1.719, "PBEsol": 1.596, "LDA": 1.839, "one-shot HSE06": 1.584}, {"member": "ZrO2", "r²SCAN+rVV10": 1.747, "r²SCAN": 1.512, "PBEsol": 1.43, "LDA": 1.678, "one-shot HSE06": 1.432}, {"member": "Hf0.5Zr0.5O2", "r²SCAN+rVV10": 1.858, "r²SCAN": 1.613, "PBEsol": 1.511, "LDA": 1.755, "one-shot HSE06": 1.505}], "agreement": {"margin": 0.02, "all methods": {"on_each_member's_sign": {"agree": 3, "disagree": 0}, "on_each_pair's_order": {"agree": 3, "disagree": 0}}, "r²SCAN against r²SCAN+rVV10": {"on_each_member's_sign": {"agree": 3, "disagree": 0}, "on_each_pair's_order": {"agree": 3, "disagree": 0}, "mean_difference": -0.245, "mean_absolute_difference_as_percent_of_the_mean_size": 13.2, "mean_absolute_difference_in_changes_between_members_as_percent_of_their_mean_size": 8.4}, "PBEsol against r²SCAN+rVV10": {"on_each_member's_sign": {"agree": 3, "disagree": 0}, "on_each_pair's_order": {"agree": 3, "disagree": 0}, "mean_difference": -0.347, "mean_absolute_difference_as_percent_of_the_mean_size": 18.7, "mean_absolute_difference_in_changes_between_members_as_percent_of_their_mean_size": 26.5}, "LDA against r²SCAN+rVV10": {"on_each_member's_sign": {"agree": 3, "disagree": 0}, "on_each_pair's_order": {"agree": 3, "disagree": 0}, "mean_difference": -0.102, "mean_absolute_difference_as_percent_of_the_mean_size": 5.5, "mean_absolute_difference_in_changes_between_members_as_percent_of_their_mean_size": 28.8}, "one-shot HSE06 against r²SCAN+rVV10": {"on_each_member's_sign": {"agree": 3, "disagree": 0}, "on_each_pair's_order": {"agree": 3, "disagree": 0}, "mean_difference": -0.352, "mean_absolute_difference_as_percent_of_the_mean_size": 18.9, "mean_absolute_difference_in_changes_between_members_as_percent_of_their_mean_size": 32.7}}}, {"quantity": "the film's energy over the compound's usual crystal, in meV per cation", "methods_and_checks": ["Single points, in VASP unless another code is named, on r²SCAN+rVV10 structures that the learned potential PET-MAD searched, at 0 K with static nuclei. One-shot HSE06 is HSE06's energy and levels on r²SCAN+rVV10's orbitals, without self-consistency. r²SCAN+rVV10's bare surface energies, as means over Wulff shapes, against 17 measured on oxides, nearly all by calorimetry on powders: 28% off on average (our mark is 25%), and 7 are too large in size; the changes between them are 79% off (mark 50%), and 37 of 49 go the right way. This missed our marks. The measurements disagree too: monoclinic ZrO2 has 3.45 J/m² by its heat of solution (Radha et al., 2009), and 1.93 by that of adsorbing water (Drazin and Castro, 2015). r²SCAN+rVV10's shifts of the outer atoms, against 18 from diffraction on TiO2, Al2O3, MgO and ZnO: 64% off on average (our mark is 40%), and 12 are too large in size; 16 of 18 have the right sign. This missed our marks. A search with twice the effort, from another seed, found a lower form, by over 0.02 J/m², in 0 of 40 bare films that keep their phase. The largest gain was 0.00 J/m², or 0% of their mean surface energy. The records give the forms so found, but a film with no such start may have missed as much."], "members": [{"member": "HfO2", "r²SCAN+rVV10": 674.8, "r²SCAN": 611.0, "PBEsol": 568.7, "LDA": 635.4, "one-shot HSE06": 579.3}, {"member": "ZrO2", "r²SCAN+rVV10": 607.7, "r²SCAN": 547.6, "PBEsol": 521.2, "LDA": 589.8, "one-shot HSE06": 535.4}, {"member": "Hf0.5Zr0.5O2", "r²SCAN+rVV10": 639.7, "r²SCAN": 577.7, "PBEsol": 543.8, "LDA": 611.0, "one-shot HSE06": 555.6}], "agreement": {"margin": 3.0, "all methods": {"on_each_member's_sign": {"agree": 3, "disagree": 0}, "on_each_pair's_order": {"agree": 3, "disagree": 0}}, "r²SCAN against r²SCAN+rVV10": {"on_each_member's_sign": {"agree": 3, "disagree": 0}, "on_each_pair's_order": {"agree": 3, "disagree": 0}, "mean_difference": -62.0, "mean_absolute_difference_as_percent_of_the_mean_size": 9.7, "mean_absolute_difference_in_changes_between_members_as_percent_of_their_mean_size": 5.5}, "PBEsol against r²SCAN+rVV10": {"on_each_member's_sign": {"agree": 3, "disagree": 0}, "on_each_pair's_order": {"agree": 3, "disagree": 0}, "mean_difference": -96.2, "mean_absolute_difference_as_percent_of_the_mean_size": 15.0, "mean_absolute_difference_in_changes_between_members_as_percent_of_their_mean_size": 29.2}, "LDA against r²SCAN+rVV10": {"on_each_member's_sign": {"agree": 3, "disagree": 0}, "on_each_pair's_order": {"agree": 3, "disagree": 0}, "mean_difference": -28.7, "mean_absolute_difference_as_percent_of_the_mean_size": 4.5, "mean_absolute_difference_in_changes_between_members_as_percent_of_their_mean_size": 32.0}, "one-shot HSE06 against r²SCAN+rVV10": {"on_each_member's_sign": {"agree": 3, "disagree": 0}, "on_each_pair's_order": {"agree": 3, "disagree": 0}, "mean_difference": -84.0, "mean_absolute_difference_as_percent_of_the_mean_size": 13.1, "mean_absolute_difference_in_changes_between_members_as_percent_of_their_mean_size": 34.6}}}, {"quantity": "the film's gap, in eV", "methods_and_checks": ["Single points, in VASP unless another code is named, on r²SCAN+rVV10 structures that the learned potential PET-MAD searched, at 0 K with static nuclei. One-shot HSE06 is HSE06's energy and levels on r²SCAN+rVV10's orbitals, without self-consistency. The crystals' ionisation energies in HSE06, one-shot or self-consistent, against 9 from photoemission on oxides and GaN: 7% off on average (our mark is 10%), and 3 are too large in size; the changes between them are 71% off (mark 50%), and 24 of 27 go the right way. This missed our marks. A search with twice the effort, from another seed, found a lower form, by over 0.02 J/m², in 0 of 40 bare films that keep their phase. The largest gain was 0.00 J/m², or 0% of their mean surface energy. The records give the forms so found, but a film with no such start may have missed as much. One-shot gaps are wider than self-consistent ones by 10% in TiO2, 32% in CeO2, and within 5% of them in our other compounds that had both."], "members": [{"member": "HfO2", "r²SCAN+rVV10": 4.28, "one-shot HSE06": 5.31}, {"member": "ZrO2", "r²SCAN+rVV10": 4.13, "one-shot HSE06": 5.29}, {"member": "Hf0.5Zr0.5O2", "r²SCAN+rVV10": 4.16, "one-shot HSE06": 5.33}], "agreement": {"margin": 0.05, "one-shot HSE06 against r²SCAN+rVV10": {"on_each_member's_sign": {"agree": 3, "disagree": 0}, "on_each_pair's_order": {"agree": 0, "disagree": 0, "too_close_to_tell": 3}, "mean_difference": 1.12, "mean_absolute_difference_as_percent_of_the_mean_size": 26.7, "mean_absolute_difference_in_changes_between_members_as_percent_of_their_mean_size": 93.3}}}, {"quantity": "the crystal's ionisation energy through the film's faces, as their mean, in eV", "methods_and_checks": ["Single points, in VASP unless another code is named, on r²SCAN+rVV10 structures that the learned potential PET-MAD searched, at 0 K with static nuclei. One-shot HSE06 is HSE06's energy and levels on r²SCAN+rVV10's orbitals, without self-consistency. The crystals' ionisation energies in HSE06, one-shot or self-consistent, against 9 from photoemission on oxides and GaN: 7% off on average (our mark is 10%), and 3 are too large in size; the changes between them are 71% off (mark 50%), and 24 of 27 go the right way. This missed our marks. A search with twice the effort, from another seed, found a lower form, by over 0.02 J/m², in 0 of 40 bare films that keep their phase. The largest gain was 0.00 J/m², or 0% of their mean surface energy. The records give the forms so found, but a film with no such start may have missed as much. One-shot gaps are wider than self-consistent ones by 10% in TiO2, 32% in CeO2, and within 5% of them in our other compounds that had both."], "members": [{"member": "HfO2", "r²SCAN+rVV10": 6.51, "one-shot HSE06": 7.27}, {"member": "ZrO2", "r²SCAN+rVV10": 6.35, "one-shot HSE06": 7.1}, {"member": "Hf0.5Zr0.5O2", "r²SCAN+rVV10": 6.43, "one-shot HSE06": 7.18}], "agreement": {"margin": 0.05, "one-shot HSE06 against r²SCAN+rVV10": {"on_each_member's_sign": {"agree": 3, "disagree": 0}, "on_each_pair's_order": {"agree": 3, "disagree": 0}, "mean_difference": 0.753, "mean_absolute_difference_as_percent_of_the_mean_size": 11.7, "mean_absolute_difference_in_changes_between_members_as_percent_of_their_mean_size": 6.2}}}, {"quantity": "the mean surface stress, in N/m", "methods_and_checks": ["Single points, in VASP unless another code is named, on r²SCAN+rVV10 structures that the learned potential PET-MAD searched, at 0 K with static nuclei. One-shot HSE06 is HSE06's energy and levels on r²SCAN+rVV10's orbitals, without self-consistency. It hasn't been checked against measurements. A search with twice the effort, from another seed, found a lower form, by over 0.02 J/m², in 0 of 40 bare films that keep their phase. The largest gain was 0.00 J/m², or 0% of their mean surface energy. The records give the forms so found, but a film with no such start may have missed as much."], "members": [{"member": "HfO2", "r²SCAN+rVV10": 3.36}, {"member": "ZrO2", "r²SCAN+rVV10": 3.23}, {"member": "Hf0.5Zr0.5O2", "r²SCAN+rVV10": 3.27}]}]}